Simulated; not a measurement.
{"material": "amorphous La₃₉Hf₂₅Si₂₄Zr₁₂ oxide", "family": "amorphous high-κ oxides", "design": {"base": "La", "second": "Zr", "second_percent": 12, "third": "Si", "third_percent": 24, "fourth": "Hf", "fourth_percent": 25, "nitrogen": 0}, "nominal_atomic_percent": {"Hf": 8.91, "La": 13.9, "O": 64.35, "Si": 8.56, "Zr": 4.28}, "method": "One cell of this glass, which learned potentials quenched from the melt and DFT then relaxed. One cell's values scatter about the glass's. Springs kept the hot anions from pairing. So fast a quench leaves more disorder than a real glass has, and the composition may really crystallise or unmix. VASP then calculated the cells in r²SCAN+rVV10 at one k-point, without spin. A cell counts as relaxed if no force is over 0.15 eV/Å. A learned potential proposes how the ions follow a strain or a field, and directions in which it slides are pinned. That can leave one cell's modulus a fifth too high. The moduli are Voigt's averages, an upper bound. Neighbours are counted within 1.32 times the cation's usual distance to its three nearest anions, and their means are over the cations. The mean bond length averages each kind of bond's median. The formation energy is from the elements' crystals and molecules, whose runs had their own cutoff and k-meshes, with no correction. The electrons' responses are plain r²SCAN's. The spectrum is of independent electrons on a finer mesh, with the empty bands raised by HSE06's shift. Tauc's line is fitted where α is 30,000 to 200,000 per cm, and no gap is given where it ends well below the cells' lowest transitions. The index is at 633 nm, from ε∞ in a finite field, with that spectrum's dispersion.", "check_against_measurements": {"summary": "Against measurements on dense films and bulk glasses of oxides and oxynitrides, this method's mean error, and its root-mean-square error in a change, were: density 1% low and 5% (45 cases); Young's modulus 18% low and 21% (29 cases); index 1% high and 3% (34 cases); dielectric constant κ 3% low and 37% (76 cases); Tauc gap 13% low and 23% (31 cases, and 1 with no value). Over amorphous materials of all sorts, they were 1% high and 2% for 50 bond lengths, and 1% high and 13% for 53 coordination numbers. No formation energy or thermal conductivity was compared.", "properties": {"density": {"bar": "met", "least_change_taken_as_resolved": "12%"}, "Young's modulus": {"bar": "missed, with an error in a change of 21% (23% among films), against a bar of 11% and 64% for predicting no change", "least_change_taken_as_resolved": "26%"}, "refractive index": {"bar": "missed, with an error in a change of 4.1% among films, against a bar of 3.5% and 19% for predicting no change", "least_change_taken_as_resolved": "7%"}, "dielectric constant κ": {"bar": "missed, with an error in a change of 37% (45% among films), against a bar of 15% and 90% for predicting no change", "least_change_taken_as_resolved": "57%"}, "Tauc gap": {"bar": "missed, with an error in a change of 23%, against a bar of 9% and 39% for predicting no change", "least_change_taken_as_resolved": "26%"}, "mean bond length": {"bar": "missed, with an error in a change of 2.7% among films, against a bar of 2% and 22% for predicting no change", "least_change_taken_as_resolved": "4%"}, "mean coordination number": {"bar": "missed, with an error in a change of 13% (15% among films), against a bar of 10% and 69% for predicting no change", "least_change_taken_as_resolved": "17%"}}}, "known_limit": "In the comparison with measurements, five of nine films with much La or Zr had a calculated κ of 1.6 to 1.8 times the measured one, though two of LaLuO₃ had a third too little. So a rise in κ that comes from adding either may not be real.", "atoms_in_the_cell": {"Hf": 9, "La": 14, "O": 65, "Si": 8, "Zr": 5}, "density_g_per_cm3": 6.12, "youngs_modulus_gpa": 90.111, "mean_coordination": 6.139, "mean_bond_length_angstrom": 2.232, "formation_energy_ev_per_atom": -3.602, "bulk_modulus_gpa": 93.008, "shear_modulus_gpa": 33.66, "failures": [], "structure_from_the_learned_potential": {"cubic_cell_side_angstrom": 11.305, "positions_angstrom": {"Hf": [[9.362, 4.137, 4.156], [3.769, 8.834, 10.482], [9.171, 9.519, 7.424], [8.844, 1.199, 1.616], [6.353, 7.414, 0.299], [6.409, 2.741, 3.808], [2.856, 3.215, 10.207], [0.568, 2.456, 1.748], [7.172, 5.333, 9.28]], "La": [[10.307, 3.146, 10.157], [4.048, 4.355, 7.074], [0.491, 10.847, 10.606], [9.897, 0.766, 4.961], [1.531, 8.826, 7.457], [4.886, 9.211, 2.721], [7.398, 1.646, 7.991], [9.112, 8.981, 1.864], [10.262, 5.548, 7.276], [5.885, 2.671, 0.317], [3.641, 0.343, 8.362], [3.642, 5.379, 2.08], [3.088, 0.501, 4.59], [5.881, 8.169, 7.411]], "O": [[5.62, 0.422, 7.05], [11.176, 8.658, 3.79], [6.398, 5.787, 7.295], [8.304, 2.566, 4.938], [3.619, 1.286, 11.056], [2.446, 9.682, 3.361], [10.877, 9.987, 6.091], [9.155, 5.447, 9.738], [1.589, 0.711, 1.281], [8.032, 8.417, 10.834], [8.733, 7.696, 8.156], [1.545, 5.951, 0.055], [11.224, 3.497, 8.005], [9.921, 5.643, 2.915], [9.856, 1.248, 7.711], [9.841, 6.704, 0.68], [7.711, 4.217, 2.863], [8.894, 8.617, 5.44], [5.568, 9.459, 0.242], [1.015, 1.218, 8.736], [1.183, 2.958, 11.146], [11.115, 7.434, 6.23], [4.972, 3.592, 2.763], [3.801, 2.651, 8.545], [10.639, 9.39, 8.796], [2.323, 4.86, 9.041], [5.72, 0.964, 4.582], [7.886, 11.177, 5.986], [2.317, 9.935, 9.385], [10.62, 4.187, 0.881], [8.155, 4.052, 7.614], [0.544, 1.823, 6.033], [2.963, 10.04, 0.553], [6.411, 0.927, 10.004], [4.136, 0.304, 2.276], [6.334, 3.614, 9.436], [2.707, 10.577, 6.535], [1.584, 7.209, 2.524], [6.096, 3.797, 5.731], [4.991, 9.596, 9.05], [10.125, 2.487, 2.936], [2.043, 7.828, 5.056], [11.044, 4.36, 5.27], [8.382, 5.396, 5.474], [3.955, 7.013, 6.573], [4.261, 7.111, 3.815], [0.308, 6.69, 9.131], [3.094, 2.714, 5.696], [5.99, 7.022, 9.553], [2.809, 7.378, 9.44], [1.366, 4.305, 2.61], [7.739, 10.318, 8.51], [5.67, 9.706, 5.23], [8.348, 3.028, 0.347], [9.418, 11.079, 2.921], [4.034, 4.146, 0.109], [10.717, 9.019, 0.123], [6.955, 8.012, 2.122], [10.517, 1.359, 0.448], [6.993, 1.624, 2.234], [8.261, 10.925, 0.49], [4.354, 7.346, 0.745], [2.789, 5.258, 5.01], [1.467, 1.907, 3.554], [6.973, 5.48, 0.191]], "Si": [[3.327, 6.807, 5.096], [1.528, 8.407, 3.6], [6.27, 11.155, 5.653], [10.485, 8.577, 5.284], [3.14, 0.306, 1.013], [0.079, 1.908, 7.59], [1.749, 6.203, 9.772], [7.26, 4.709, 6.403]], "Zr": [[9.861, 7.705, 10.062], [6.941, 10.371, 10.372], [1.512, 3.5, 4.752], [0.239, 5.892, 1.647], [8.667, 4.9, 1.215]]}}, "structure_relaxed_by_dft": {"cubic_cell_side_angstrom": 11.267, "positions_angstrom": {"Hf": [[9.325, 4.126, 4.137], [3.76, 8.808, 10.446], [9.15, 9.45, 7.395], [8.801, 1.188, 1.593], [6.331, 7.387, 0.303], [6.387, 2.741, 3.783], [2.84, 3.196, 10.169], [0.56, 2.451, 1.749], [7.145, 5.342, 9.25]], "La": [[10.264, 3.125, 10.124], [4.05, 4.338, 7.07], [0.503, 10.802, 10.594], [9.872, 0.773, 4.924], [1.541, 8.767, 7.432], [4.88, 9.17, 2.71], [7.361, 1.681, 7.922], [9.083, 8.948, 1.868], [10.223, 5.523, 7.254], [5.863, 2.659, 0.297], [3.62, 0.345, 8.33], [3.625, 5.369, 2.067], [3.095, 0.496, 4.584], [5.856, 8.182, 7.367]], "O": [[5.591, 0.438, 6.997], [11.121, 8.623, 3.741], [6.36, 5.794, 7.263], [8.269, 2.559, 4.937], [3.619, 1.282, 11.012], [2.411, 9.693, 3.336], [10.844, 9.953, 6.047], [9.124, 5.417, 9.756], [1.599, 0.729, 1.284], [8.015, 8.376, 10.799], [8.724, 7.614, 8.127], [1.538, 5.92, 0.046], [11.224, 3.497, 7.999], [9.879, 5.633, 2.903], [9.811, 1.278, 7.8], [9.82, 6.686, 0.687], [7.677, 4.196, 2.841], [8.849, 8.577, 5.412], [5.562, 9.429, 0.243], [1.043, 1.215, 8.737], [1.169, 2.954, 11.11], [11.07, 7.405, 6.199], [4.931, 3.597, 2.779], [3.808, 2.636, 8.521], [10.603, 9.354, 8.776], [2.338, 4.839, 8.989], [5.709, 0.952, 4.531], [7.875, 11.151, 5.954], [2.311, 9.896, 9.358], [10.59, 4.168, 0.898], [8.143, 4.076, 7.596], [0.526, 1.789, 6.041], [2.962, 10.007, 0.563], [6.448, 0.936, 9.951], [4.149, 0.318, 2.272], [6.284, 3.629, 9.363], [2.718, 10.506, 6.517], [1.607, 7.192, 2.497], [6.08, 3.763, 5.737], [4.977, 9.592, 9.026], [10.066, 2.469, 2.926], [2.02, 7.824, 5.025], [10.992, 4.322, 5.267], [8.343, 5.394, 5.432], [3.895, 7.034, 6.59], [4.249, 7.089, 3.825], [0.317, 6.66, 9.072], [3.085, 2.687, 5.687], [5.964, 7.028, 9.529], [2.812, 7.352, 9.404], [1.37, 4.287, 2.615], [7.653, 10.192, 8.424], [5.664, 9.668, 5.191], [8.318, 3.003, 0.339], [9.352, 11.038, 2.921], [4.014, 4.132, 0.111], [10.707, 8.973, 0.139], [6.935, 7.979, 2.128], [10.49, 1.339, 0.449], [6.952, 1.624, 2.207], [8.254, 10.885, 0.457], [4.34, 7.336, 0.767], [2.757, 5.251, 5.039], [1.432, 1.881, 3.567], [6.932, 5.451, 0.187]], "Si": [[3.299, 6.797, 5.1], [1.516, 8.4, 3.563], [6.262, 11.121, 5.612], [10.441, 8.543, 5.243], [3.143, 0.309, 1.017], [0.084, 1.897, 7.601], [1.752, 6.173, 9.727], [7.231, 4.716, 6.377]], "Zr": [[9.839, 7.666, 10.038], [6.927, 10.32, 10.306], [1.507, 3.485, 4.752], [0.242, 5.879, 1.652], [8.644, 4.886, 1.197]]}}, "run_times": ["melt and quench on the learned potential PET-MAD-S 1.6 (with VASP's single points, to correct its pressure), 6 runs (101 atoms): 7,155 to 10,515 s each on 4 vCPUs (AMD EPYC).", "r²SCAN+rVV10 relaxation in VASP, 6 runs (101 atoms): 324 to 1,004 s each on 16 vCPUs (AMD EPYC, Intel Xeon).", "r²SCAN response to a field in VASP, 4 runs (101 atoms): 1,954 to 3,930 s each on 16 vCPUs (AMD EPYC, Intel Xeon).", "r²SCAN+rVV10 force constants in VASP, 4 runs (101 atoms): 825 to 1,465 s each on 16 vCPUs (AMD EPYC, Intel Xeon).", "r²SCAN+rVV10 elastic constants in VASP, 6 runs (101 atoms): 1,250 to 3,007 s each on 16 vCPUs (AMD EPYC, Intel Xeon).", "HSE06 levels in VASP, 4 runs (101 atoms): 216 to 500 s each on 16 vCPUs (AMD EPYC).", "r²SCAN optical spectrum in VASP, 4 runs (101 atoms): 936 to 1,452 s each on 16 vCPUs (AMD EPYC)."]}